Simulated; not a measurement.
{"formula": "C10H9ClCuN2O5", "space_group": "C2/m", "property": "band gap", "method": {"name": "HSE06, without phonons or spin–orbit coupling", "program": "dft", "known_error": "In our tests on nine magnetic oxides of copper, HSE06's gap was always wider than the measured one, by 1.4 eV on average."}, "notes": ["The least direct gap is taken within one spin.", "Excitations within a partly filled d shell can absorb light far below this gap.", "Coordinates of k are in the reciprocal axes of the conventional cell.", "The remaining notes are on the crystal's structure and ground state.", "r²SCAN+rVV10 can choose the wrong magnetic order, or give one to a crystal that really has none."], "caution": "The crystal's structure or ground state is in some doubt; see the notes after the results.", "structure": {"cell": {"a": 13.091, "b": 15.074, "c": 6.113, "beta": 112.77}, "sites": [["N", "8j", 0.0543, 0.1938, 0.2279], ["H", "4i", 0.1197, 0, 0.3333], ["H", "8j", 0.0544, 0.4158, 0.1791], ["H", "8j", 0.1214, 0.1195, 0.5333], ["H", "8j", 0.161, 0.4016, 0.614], ["H", "8j", 0.1936, 0.2501, 0.7956], ["Cu", "4g", 0, 0.095, 0], ["C", "8j", 0.033, 0.2752, 0.1281], ["C", "8j", 0.071, 0.3514, 0.2626], ["C", "8j", 0.1094, 0.1861, 0.4618], ["C", "8j", 0.1305, 0.3433, 0.5052], ["C", "8j", 0.1488, 0.2595, 0.6068], ["O", "4i", 0.0426, 0, 0.2278], ["O", "4i", 0.2455, 0, 0.6841], ["O", "4i", 0.3688, 0, 0.0871], ["O", "8j", 0.1997, 0.0789, 0.9698], ["Cl", "4i", 0.253, 0, 0.9275]], "relaxed_in": "r²SCAN+rVV10", "starting_structure": "a measured one from the Crystallography Open Database"}, "values": {"band_gap_eV": 3.44, "gap_type": "indirect, but nearly direct", "valence_top_at": "Γ", "conduction_bottom_at": "zone-boundary point k = (1, 0, −0.5)", "least_direct_gap_eV": 3.45, "least_direct_gap_at": "zone-boundary point k = (1, 0, −0.5)", "sizes_of_the_largest_moments_within_atomic_spheres_μB": {"Cu": 0.73}}, "ground_state": {"method": "r²SCAN+rVV10", "program": "dft", "energy_above_hull_meV_per_atom": 511, "band_gap_eV": 1.82, "magnetic_order": "ferromagnetic", "kind_of_order_is_decided_in_this_method": false}, "notes_on_the_results": {"notes": ["Both edges belong to the majority spin.", "The remaining notes are on the crystal's structure and ground state.", "Its volume ends 6% smaller than in the measured structure from which it began. The calculation leaves out thermal and zero-point expansion.", "The magnetic order is undecided, since the lowest states are too close to rank with confidence."]}, "run_times": {"this_property": ["HSE06 single point with band energies (56 atoms, 18 k-points, bands at 5 k-points, spin-polarised): 54 s on 16 vCPUs (AMD EPYC)."]}}